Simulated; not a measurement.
{"formula": "CaNiIrSi2", "space_group": "I-4m2", "property": "plasma frequency and Fermi velocity", "method": {"name": "r²SCAN", "program": "The DFT code and BoltzTraP2 26.3.1", "known_error": "In our tests on 28 metals, its plasma frequencies missed the measured ones by 13% in the median and were mostly too high, most of all in the magnets Fe and FeSn, at 1.7 and 2.6 times the measured."}, "notes": ["BoltzTraP2 interpolated the bands from 3847 irreducible k-points. The sums over the Fermi surface are at 300 K, without spin–orbit coupling. The plasma frequency is Drude's, unscreened. All electrons are taken to have one mean free path λ, which isn't calculated. Correlations that make electrons heavier are left out.", "These are the figures of the magnetic order that is given, and can change much with that order."], "caution": "The crystal's structure or ground state is in some doubt; see the notes after the results.", "values": {"plasma_frequency_eV": 3.98, "rms_fermi_velocity_1e5_m_per_s": 4.9, "resistivity_times_mean_free_path_1e-16_ohm_m2": 16.5, "lowest_plasma_frequency_eV": 3.91, "highest_plasma_frequency_eV": 4.11, "resistivity_times_mean_free_path_along_best_axis_1e-16_ohm_m2": 16.1, "resistivity_times_mean_free_path_along_worst_axis_1e-16_ohm_m2": 17.1}, "structure": {"cell": {"a": 3.985, "c": 10.04}, "sites": [["Ca", "2a", 0, 0, 0], ["Ni", "2c", 0, 0.5, 0.25], ["Ir", "2d", 0, 0.5, 0.75], ["Si", "4e", 0, 0, 0.3748]], "relaxed_in": "r²SCAN", "starting_structure": "a calculated one, made by putting other elements into a structure from the Materials Project or the Crystallography Open Database and relaxing it with the learned potential PET-OMat"}, "ground_state": {"method": "r²SCAN", "program": "dft", "energy_above_hull_meV_per_atom": 21, "magnetic_order": "antiferromagnetic", "kind_of_order_is_decided_in_this_method": false}, "notes_on_the_results": {"notes": ["The plasma frequency is 3.91 eV in the ab plane and 4.11 along c, with a root mean square of 3.98. On their own k-mesh, these sums have 0.40 states per eV and atom at the Fermi level.", "The resistivity times λ is 16.1 × 10⁻¹⁶ Ω m² in the ab plane and 17.1 along c, with a harmonic mean of 16.5.", "The remaining notes are on the crystal's structure and ground state.", "The magnetic order is undecided, since the lowest states are too close to rank with confidence. DFT often gives a metal weak moments that the real one lacks, so this one's may not be real."]}, "run_times": {"this_property": ["r²SCAN single point with band energies, 15 runs (10 atoms, 600 k-points, spin-polarised): from 33 s (bands at 320 k-points) to 72 s (bands at 746 k-points) on 16 vCPUs (AMD EPYC), summing to 13 min.", "BoltzTraP2, band interpolation and Boltzmann transport, 4 runs (10 atoms, 12 bands): from 6 s (84 irreducible k-points) to 15 s (1,491 irreducible k-points) on 4 vCPUs, summing to 38 s.", "BoltzTraP2, band interpolation and Boltzmann transport (10 atoms, 12 bands, 3,847 irreducible k-points): 50 s on 32 vCPUs (Intel Xeon).", "Together these used 4.0 vCPU-hours."]}}